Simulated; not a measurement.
{"formula": "Hg2PCl2", "space_group": "C2/m", "property": "band gap under pressure", "method": {"name": "r²SCAN+rVV10, from cells of slightly less and more volume with the shape and atoms relaxed, at 0 K", "program": "dft", "known_error": "In our tests of r²SCAN on nine mostly stiff crystals without moments, the gap's dE/d ln V was on average 1.0 eV from the measured one and its dE/dP 7 meV per GPa, though a soft crystal's error per GPa can be many times that."}, "notes": ["The slopes leave out spin–orbit coupling, which can change them.", "The remaining notes are on the crystal's structure and ground state.", "The gap in r²SCAN+rVV10 is typically 20 to 30% too narrow, by our tests."], "values": {"gap_slope_with_pressure_meV_per_GPa": 37.9, "gap_slope_with_log_volume_eV": -2.15, "least_direct_gap_slope_with_log_volume_eV": -4.23, "hydrostatic_bulk_modulus_GPa": 56.7}, "structure": {"cell": {"a": 8.66, "b": 7.97, "c": 7.685, "beta": 117.33}, "sites": [["Hg", "4e", 0.25, 0.25, 0], ["Hg", "4i", 0.2164, 0, 0.4281], ["P", "4i", 0.141, 0, 0.0858], ["Cl", "4h", 0, 0.2243, 0.5], ["Cl", "4i", 0.3946, 0, 0.7807]], "relaxed_in": "r²SCAN+rVV10", "starting_structure": "a calculated one from the Materials Project"}, "ground_state": {"method": "r²SCAN+rVV10", "program": "dft", "energy_above_hull_meV_per_atom": 0, "band_gap_eV": 1.93, "band_gap_with_spin_orbit_eV": 1.89, "magnetic_order": "none"}, "notes_on_the_results": {"notes": ["With 2% less and more volume (steps of 0.02 in ln V), and the shape and atoms relaxed, the pressure changes by +1.20 and −1.07 GPa, which is a bulk modulus of 56.7 GPa. Each 1% of volume changes a by 0.47%, b by 0.33% and c by 0.12%, and the angles too.", "The r²SCAN+rVV10 gap changes by +43 meV when squeezed and by −43 meV when stretched, so dE/d ln V is −2.15 eV and dE/dP is 37.9 meV per GPa.", "The least direct gap changes by +83 meV when squeezed and by −86 meV when stretched, so its dE/d ln V is −4.23 eV and its dE/dP is 74.7 meV per GPa."]}, "run_times": {"this_property": ["r²SCAN+rVV10 relaxation in a fixed cell, 9 runs (10 atoms, 175 k-points): from 10 s (1 step) to 24 s (5 steps) on 16 vCPUs (AMD EPYC), summing to 2.5 min.", "r²SCAN+rVV10 single point with band energies, 3 runs (10 atoms, 45 k-points, bands at 63 k-points): 7 to 8 s each on 16 vCPUs (AMD EPYC), summing to 23 s.", "Together these used 46 vCPU-minutes."]}}